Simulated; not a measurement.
{"formula": "Ba2Ta2O7", "space_group": "Imma", "property": "Seebeck coefficient against doping and temperature", "of": {"carriers": "electrons"}, "method": {"name": "Boltzmann equation at a constant relaxation time, on HSE06's bands with spin–orbit coupling, as our own script fitted them to its levels and r²SCAN's", "program": "The DFT code and BoltzTraP2 26.3.1", "known_error": "In our only tests with gaps over 1 eV in r²SCAN, on three oxides and TiCoSb, whose gaps reach 2.2 eV, it fell short of all 14 measured coefficients, typically by a third."}, "notes": ["BoltzTraP2 interpolated the bands from 117 k-points that symmetry leaves distinct, and misses further points near the edges by about 3 meV.", "Each mass is that of one parabolic band with as many electrons and the same conductivity or Seebeck coefficient.", "The values without an axis are for grains of all orientations side by side.", "While one sign of carrier conducts, the coefficient depends on how the relaxation time changes with energy, and not on its length. The second set of values has scattering in proportion to the density of states, which in doped crystals missed measurements by more, nearly always falling short, and sometimes had the wrong sign.", "Doping only moves the Fermi level in the static crystal's bands, which is crude at 10²¹ per cm³. Phonon drag and polarons are left out, and whether the crystal can be so doped or so heated isn't calculated.", "The remaining notes are on the crystal's structure and ground state.", "In a wide-gap oxide of Ti, V, Nb, Ta, Mo or W, the gap in r²SCAN is typically 0 to 15% below the measured edge of absorption, by our tests.", "With spin–orbit coupling a gap in r²SCAN is usually too narrow, so it needn't be nearer the real one than the gap without."], "structure": {"cell": {"a": 7.647, "b": 10.698, "c": 7.971}, "sites": [["Ba", "4a", 0, 0, 0], ["Ba", "4c", 0.25, 0.25, 0.25], ["Ta", "4b", 0, 0, 0.5], ["Ta", "4d", 0.25, 0.25, 0.75], ["O", "4e", 0, 0.25, 0.8358], ["O", "8h", 0, 0.0906, 0.2901], ["O", "16j", 0.1895, 0.1187, 0.5821]], "relaxed_in": "r²SCAN", "starting_structure": "a calculated one from the Materials Project"}, "values": {"net_doping_per_cm3": [1e+18, 1e+19, 1e+20, 1e+21], "seebeck_coefficient_microvolt_per_K": {"300 K": [-446, -253, -98, -45], "600 K": [-555, -360, -184, -77], "900 K": [-631, -434, -248, -103]}, "seebeck_coefficient_with_scattering_by_density_of_states_microvolt_per_K": {"300 K": [-386, -197, -48, -11], "600 K": [-478, -282, -102, -8], "900 K": [-539, -341, -153, -19]}, "seebeck_coefficient_by_axis_microvolt_per_K": {"a": {"300 K": [-449, -257, -102, -48], "600 K": [-564, -368, -193, -82], "900 K": [-641, -444, -257, -107]}, "b": {"300 K": [-444, -251, -94, -38], "600 K": [-548, -351, -174, -69], "900 K": [-620, -423, -236, -98]}, "c": {"300 K": [-443, -250, -94, -46], "600 K": [-551, -356, -180, -76], "900 K": [-628, -431, -245, -103]}}, "conductivity_over_relaxation_time_1e18_per_ohm_m_s": {"300 K": [0.039, 0.39, 3.4, 22], "600 K": [0.033, 0.33, 3.0, 20], "900 K": [0.027, 0.27, 2.5, 18]}, "conductivity_over_relaxation_time_by_axis_1e18_per_ohm_m_s": {"a": {"300 K": [0.048, 0.48, 4.4, 33], "600 K": [0.043, 0.43, 4.0, 30], "900 K": [0.036, 0.36, 3.5, 26]}, "b": {"300 K": [0.046, 0.45, 3.9, 21], "600 K": [0.037, 0.37, 3.3, 19], "900 K": [0.029, 0.29, 2.6, 17]}, "c": {"300 K": [0.024, 0.24, 2.0, 13], "600 K": [0.02, 0.2, 1.8, 12], "900 K": [0.016, 0.16, 1.5, 10]}}, "fermi_level_above_the_conduction_band_bottom_eV": {"300 K": [-0.07, 0.0, 0.1, 0.31], "600 K": [-0.2, -0.08, 0.06, 0.29], "900 K": [-0.37, -0.19, 0.0, 0.26]}, "conductivity_mass_in_electron_masses": {"300 K": [0.72, 0.73, 0.82, 1.3], "600 K": [0.85, 0.85, 0.93, 1.4], "900 K": [1.0, 1.1, 1.1, 1.6]}, "seebeck_mass_in_electron_masses": {"300 K": [0.69, 0.7, 0.75, 1.5], "600 K": [0.81, 0.82, 0.9, 1.3], "900 K": [0.97, 0.97, 1.0, 1.2]}, "highest_power_factor_over_relaxation_time_1e10_W_per_m_K2_s": {"300 K": 4.9, "600 K": 13, "900 K": 21}, "doping_at_that_power_factor_per_cm3": {"300 K": 7e+20, "600 K": 6e+20, "900 K": 5e+20}, "seebeck_coefficient_at_that_power_factor_microvolt_per_K": {"300 K": -54, "600 K": -99, "900 K": -142}, "with_a_coefficient_of_at_least_100_microvolt_per_K": {"highest_power_factor_over_relaxation_time_1e10_W_per_m_K2_s": {"300 K": 3.4, "600 K": 13}, "doping_at_that_power_factor_per_cm3": {"300 K": 6e+19, "600 K": 6e+20}, "seebeck_coefficient_at_that_power_factor_microvolt_per_K": {"300 K": -128, "600 K": -101}}, "gap_of_these_bands_eV": 4.4}, "ground_state": {"method": "r²SCAN", "program": "dft", "energy_above_hull_meV_per_atom": 52, "magnetic_order": "none"}, "notes_on_the_results": {"notes": ["The bands are r²SCAN's, corrected by a fit to HSE06's own levels at 36 k-points. Near the edges the fit misses a point that is left out of it by about 4 meV, on average.", "The bands have a gap of 4.40 eV, against a gap of 3.35 eV in r²SCAN with spin–orbit coupling.", "Within 0.3 eV of their bottom, the conduction bands have minima at Γ (one valley) and at Γ (one valley, 0.25 eV higher).", "The highest power factor is sought among the dopings of 10¹⁷ to 10²¹ per cm³ that give the coefficient the carriers' own sign, and leave the Fermi level within 0.5 eV of the gap. At 300 and 600 K its coefficient is under 100 μV/K in size, so the carriers' own conduction of heat would leave a poor thermoelectric.", "The remaining notes are on the crystal's structure and ground state.", "Another structure of this formula, one from the Materials Project in space group Cmcm, lies 38 meV per atom below the crystal."]}, "run_times": {"this_property": ["r²SCAN+SOC single point with band energies, 6 runs (22 atoms, 3×3×3 k-mesh): from 13 s (bands at 6 k-points) to 41 s (bands at 55 k-points) on 16 vCPUs (AMD EPYC), summing to 2.5 min.", "Gaussian-process model of a hybrid's correction to the bands, 3 runs: 1 to 2 s each on 4 vCPUs (AMD EPYC), summing to 5 s.", "HSE06+SOC single point with band energies, 4 runs (22 atoms, 16 k-points, light settings): from 66 s (bands at 6 k-points) to 90 s (bands at 9 k-points) on 32 vCPUs, summing to 5.2 min.", "BoltzTraP2, band interpolation and Boltzmann transport (22 atoms, 20 bands, 117 irreducible k-points): 6 s on 4 vCPUs (AMD EPYC).", "BoltzTraP2, band interpolation and search for valleys (22 atoms, 20 bands, 117 irreducible k-points): 2 s on 4 vCPUs (AMD EPYC).", "Together these used 3.4 vCPU-hours."]}}